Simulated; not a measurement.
{"formula": "CsTlTiO3", "space_group": "Cmcm", "property": "relaxed structure and formation energy", "method": {"name": "r²SCAN", "program": "our DFT code", "known_error": "On oxides and halides in our tests, it missed measured formation enthalpies by 0.07 eV per atom and volumes by 1% on average. Its competing phases and elements may have used any of our builds. Put on one zero, their energies agreed within 0.13 meV per atom in nine of ten, but about one magnetic run in fifty ended in another state."}, "notes": ["A learned potential took the relaxation's first steps, and DFT finished it. No distortion of lower symmetry was looked for, except any that an order of spins or orbitals brings, so the crystal may be unstable against one.", "The values with spin–orbit coupling rest on a further run, with no atom moved. All the others leave it out. In our tests on six compounds, our DFT code and VASP differed by 0.01 eV per atom on average in the coupling's effect on the formation energy.", "The hull is built from a list of measured and predicted phases of these elements, in the same method. Most of those were relaxed by a learned potential and then loosely by DFT, which in a few left the potential's cell as it was.", "In our tests the cohesive energies of 22 transition metals missed by 0.4 eV per atom on average, and a compound carries its elements' errors in proportion.", "Without spin–orbit coupling, which lowers free atoms of Tl, Pb, Bi and Po, the cohesive energy is too high.", "A label such as O1 counts that element's sites, in the structure's order.", "The formation energy is relative to bcc Cs, hcp Tl, ω-Ti (lower in r²SCAN than its usual form) and O₂ molecules.", "Our list of phases has no other structure of this formula, so none was compared.", "In a wide-gap oxide of Ti, V, Nb, Ta, Mo or W, the gap in r²SCAN is typically 0 to 15% below the measured edge of absorption, by our tests."], "structure": {"cell": {"a": 5.77, "b": 15.424, "c": 5.459}, "sites": [["Cs", "4c", 0, 0.2448, 0.25], ["Tl", "4c", 0, 0.5852, 0.25], ["Ti", "4c", 0, 0.9579, 0.25], ["O", "4c", 0, 0.8452, 0.25], ["O", "8e", 0.2179, 0, 0]], "relaxed_in": "r²SCAN", "before_relaxation": {"source": "a guess, made by putting other elements into another crystal's structure, and relaxing or resizing it with learned potentials", "space_group": "Cmcm", "cell": {"a": 5.82, "b": 15.278, "c": 5.464}, "sites": [["Cs", "4c", 0, 0.2425, 0.25], ["Tl", "4c", 0, 0.5844, 0.25], ["Ti", "4c", 0, 0.9577, 0.25], ["O", "4c", 0, 0.8444, 0.25], ["O", "8e", 0.2157, 0, 0]]}}, "values": {"formation_energy_eV_per_atom": -2.346, "energy_above_hull_meV_per_atom": 2, "cohesive_energy_eV_per_atom": 5.01, "band_gap_eV": 3.19, "gap_is_direct": false, "least_direct_gap_eV": 3.64, "density_g_per_cm3": 5.92, "volume_Å3_per_atom": 20.24, "magnetic_order": "none", "formation_energy_with_spin_orbit_eV_per_atom": -2.325, "band_gap_with_spin_orbit_eV": 3.14, "least_direct_gap_with_spin_orbit_eV": 3.59, "dimensions_of_bonding": 3, "is_polar": false, "nearest_neighbours_Å": {"Ti–O": 1.74, "Tl–O": 2.5, "Cs–O": 3.06}, "neighbours": {"Cs": "4 O (2 at 3.06 and 2 at 3.27 Å) [CsO₄ tetrahedron, angles 102 to 126°]", "Tl": "4 O at 2.50 Å [TlO₄, all to one side, with angles of 66, 81 and 117°]", "Ti": "5 O (1 at 1.74 and 4 at 1.97 Å) [TiO₅ square pyramid]", "O1": "1 Ti at 1.74 Å and 4 Cs (2 at 3.06 and 2 at 3.27 Å)", "O2": "2 Ti at 1.97 Å (100° apart) and 2 Tl at 2.50 Å"}, "shortest_distances_of_other_pairs_Å": {"Ti–Ti": 3.02, "Tl–Ti": 3.49, "Cs–Tl": 3.79, "Tl–Tl": 3.79, "Cs–Cs": 3.97}, "lowest_mixture_of_other_formulas": [{"formula": "Cs2TiO3", "space_group": "Cmce", "share_of_atoms": 0.5, "formation_energy_eV_per_atom": -2.618, "structure_is_by_analogy": true}, {"formula": "Tl2TiO3", "space_group": "Pnma", "share_of_atoms": 0.5, "formation_energy_eV_per_atom": -2.076, "structure_is_from": "the Materials Project"}], "energy_above_that_mixture_meV_per_atom": 2}, "notes_on_the_results": {"notes": ["Through its 4 O, Tl shares edges with 2 Tl and 2 Ti, and corners with 4 Ti. Through its 5 O, Ti shares edges with 2 Tl and 2 Ti, and corners with 4 Tl. That count leaves out Cs.", "The relaxed crystal is itself among the listed phases, one built by analogy with a form of CsNaTiO₃.", "No moments survive from a start with parallel spins.", "The band gap is indirect, from a point near k = (0.45, 0.15, 0.35) to the zone-boundary point k = (0, 1, 0). The least direct gap lies at a point near k = (0.44, 0, 0). Here k is in the reciprocal axes of the conventional cell."]}, "run_times": {"relaxation_and_ground_state": ["The learned potential PET-MAD, first guess at the structure, which DFT may not use (12 atoms): 12 s on 4 vCPUs (AMD EPYC).", "Our DFT code, r²SCAN single point, 3 runs (12 atoms): from 6 s (24 k-points) to 9 s (160 k-points) on 4 vCPUs (Intel Xeon), summing to 24 s.", "Our DFT code, r²SCAN relaxation (12 atoms, 36 k-points, 6 steps): 12 s on 4 vCPUs (Intel Xeon).", "Our DFT code, r²SCAN single point with band energies, 3 runs (12 atoms, 36 k-points): from 10 s (bands at 39 k-points) to 12 s (bands at 73 k-points) on 4 vCPUs (Intel Xeon), summing to 32 s.", "Our DFT code, r²SCAN+SOC single point with band energies (12 atoms, 24 k-points, bands at 12 k-points): 10 s on 16 vCPUs (Intel Xeon).", "Together these used 8.0 vCPU-minutes."]}}